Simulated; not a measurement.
{"formula": "Rb2Sn3Br8", "space_group": "C2/m", "property": "refractive index and optical absorption", "method": {"name": "r²SCAN+rVV10 by independent particles, moved to HSE06's gap, without excitons, local fields, phonons or spin–orbit coupling", "program": "dft", "known_error": "In our tests on 54 crystals with direct gaps over 1.2 eV, it missed the refractive index measured below the gap by 3% on average, while Abbe numbers were about a quarter too high, and absorption near the edge was often only half the measured."}, "notes": ["The onsets share the error of HSE06's gap. In our tests on 31 oxides and halides of Zn, Cd, Ga, In, Ge, Sn or Sb, HSE06's gap was nearly always narrower than the measured one, by 0.55 eV on average.", "Coordinates of k are in the reciprocal axes of the conventional cell.", "The remaining notes are on the crystal's structure and ground state.", "The gap of a halide in r²SCAN+rVV10 is typically 25 to 35% too narrow, by our tests."], "caution": "Some of these results are doubtful; see the notes after them.", "values": {"refractive_index_at_long_wavelengths": 2.01, "electronic_permittivity": 4.05, "refractive_index_at_589_nm": 2.11, "refractive_index_at_589_nm_by_polarisation": {"nearly perpendicular to the bc plane": 2.1, "along b": 2.1, "at 7° from c": 2.14}, "birefringence_at_long_wavelengths": 0.029, "birefringence_at_589_nm": 0.034, "abbe_number": 13, "onset_of_direct_absorption_at_1_per_μm_eV": 3.51, "onset_above_band_gap_eV": 0.24, "onset_of_direct_absorption_at_10_per_μm_eV": 3.89, "direct_absorption_at_589_nm_per_μm": 0, "efficiency_of_an_ideal_solar_cell_0.5_μm_thick_by_direct_absorption_percent": 1.3}, "structure": {"cell": {"a": 16.364, "b": 8.265, "c": 7.73, "beta": 107.7}, "sites": [["Rb", "4i", 0.2613, 0, 0.8147], ["Sn", "2a", 0, 0, 0], ["Sn", "4h", 0, 0.2465, 0.5], ["Br", "4i", 0.1239, 0, 0.3768], ["Br", "4i", 0.393, 0, 0.5527], ["Br", "8j", 0.1056, 0.2471, 0.8858]], "relaxed_in": "r²SCAN+rVV10", "starting_structure": "a calculated one from the Alexandria database"}, "ground_state": {"method": "r²SCAN+rVV10", "program": "dft", "energy_above_hull_meV_per_atom": 69, "magnetic_order": "none"}, "notes_on_the_results": {"notes": ["Every transition is moved up by 0.49 eV, which makes the least direct gap 3.38 eV, as in HSE06. The band gap in HSE06 is 3.27 eV, and without phonons nothing is absorbed between the two.", "The transition across r²SCAN+rVV10's least direct gap, at the zone-boundary point k = (1, 0, 0), is weak: its Kane energy 2|p|²/m is 0.46 eV, as a mean over polarisations. The first transition at that point whose mean Kane energy is 1 eV or more lies 1.37 eV higher.", "Some polarisation reaches 1 per μm at 3.41 eV, and at 3.59 eV all of them do, a spread of 0.18 eV. The first polarisation lies nearly perpendicular to the bc plane and the last at 12° from c, 75° apart.", "Up to 10 eV, the mean ε₂, smoothed by 0.1 eV, has peaks of 7.6 at 5.3 eV and 5.7 at 6.3 eV.", "Spin–orbit coupling, which is left out, narrows the least direct gap by 0.06 eV, and may move the onsets by as much."]}, "run_times": {"this_property": ["HSE06 single point with band energies (13 atoms, 24 k-points, bands at 8 k-points): 1.9 min on 16 vCPUs (Intel Xeon).", "r²SCAN+rVV10 single point with independent-particle optics (13 atoms, 48 k-points, 24-point k-mesh for the optics, 142 bands, k·p interpolation between the k-points): 3.3 min on 4 vCPUs (Intel Xeon).", "r²SCAN+rVV10 single point with independent-particle optics (13 atoms, 48 k-points, 1 k-point for the optics, 33 empty bands): 1.9 min on 4 vCPUs (Intel Xeon).", "Together these used 50 vCPU-minutes."]}}